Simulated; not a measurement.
{"formula": "Rb4Zr6BCl18", "space_group": "C2/m", "property": "electric field gradients and quadrupole couplings", "method": {"name": "r²SCAN+rVV10", "program": "dft", "known_error": "In our tests on 74 crystals, none a known magnet or with a U, 83 quadrupole couplings lay typically 10% from the measured ones, but small ones can be far off, and in four salts with nearly degenerate d orbitals Fe's Mössbauer splittings were mostly 1.6 to 3 times too large."}, "notes": ["The gradients are for atoms at rest. Vzz is the tensor's principal value of largest size. A coupling is the size of eQVzz/h, for the isotope's tabulated quadrupole moment Q (Stone, IAEA, INDC(NDS)-0833, 2021). A site's number counts its element's sites in the structure's order.", "The gradients are those of the magnetic state, whose order, uneven filling of the orbitals or slight distortion can give a site a gradient or an asymmetry that the structure's symmetry forbids. Where it makes a site's atoms differ, the largest is given. An NQR line leaves out the hyperfine field of that order, which would split it.", "The remaining notes are on the crystal's structure and ground state.", "r²SCAN+rVV10 can choose the wrong magnetic order, or give one to a crystal that really has none."], "caution": "The crystal's structure or ground state is in some doubt; see the notes after the results.", "values": {"sites": {"Rb": {"Vzz_1e21_V_per_m2": -2.93, "asymmetry": 0.66, "isotope": "87Rb", "quadrupole_coupling_size_MHz": 9.45, "highest_NQR_line_MHz": 5.06}, "Zr1": {"Vzz_1e21_V_per_m2": -13.4, "asymmetry": 0.25, "isotope": "91Zr", "quadrupole_coupling_size_MHz": 57.2, "highest_NQR_line_MHz": 17.0}, "Zr2": {"Vzz_1e21_V_per_m2": -12.5, "asymmetry": 0.03, "isotope": "91Zr", "quadrupole_coupling_size_MHz": 53.3, "highest_NQR_line_MHz": 16.0}, "B": {"Vzz_1e21_V_per_m2": -0.035, "asymmetry": 0.78, "isotope": "11B", "quadrupole_coupling_size_MHz": 0.035, "highest_NQR_line_MHz": 0.019}, "Cl1": {"Vzz_1e21_V_per_m2": -4.85, "asymmetry": 0.41, "Vzz_axis": "at 86° to its shortest bond (to Zr)", "isotope": "35Cl", "quadrupole_coupling_size_MHz": 9.59, "highest_NQR_line_MHz": 4.93}, "Cl2": {"Vzz_1e21_V_per_m2": 6.58, "asymmetry": 0.03, "Vzz_axis": "towards a neighbouring Zr", "isotope": "35Cl", "quadrupole_coupling_size_MHz": 13.0, "highest_NQR_line_MHz": 6.5}, "Cl3": {"Vzz_1e21_V_per_m2": -4.73, "asymmetry": 0.17, "Vzz_axis": "at 89° to its shortest bond (to Zr)", "isotope": "35Cl", "quadrupole_coupling_size_MHz": 9.34, "highest_NQR_line_MHz": 4.69}, "Cl4": {"Vzz_1e21_V_per_m2": -4.88, "asymmetry": 0.29, "Vzz_axis": "at 87° to its shortest bond (to Zr)", "isotope": "35Cl", "quadrupole_coupling_size_MHz": 9.63, "highest_NQR_line_MHz": 4.88}, "Cl5": {"Vzz_1e21_V_per_m2": 5.9, "asymmetry": 0.17, "Vzz_axis": "towards a neighbouring Zr", "isotope": "35Cl", "quadrupole_coupling_size_MHz": 11.7, "highest_NQR_line_MHz": 5.85}, "Cl6": {"Vzz_1e21_V_per_m2": -5.11, "asymmetry": 0.44, "Vzz_axis": "at 88° to its shortest bond (to Zr)", "isotope": "35Cl", "quadrupole_coupling_size_MHz": 10.1, "highest_NQR_line_MHz": 5.21}}}, "structure": {"cell": {"a": 10.712, "b": 16.841, "c": 9.7, "beta": 116.08}, "sites": [["Rb", "8j", 0.0974, 0.3407, 0.315], ["Zr", "4i", 0.1171, 0, 0.8438], ["Zr", "8j", 0.1484, 0.0993, 0.1531], ["B", "2a", 0, 0, 0], ["Cl", "4g", 0, 0.2164, 0], ["Cl", "4i", 0.2505, 0, 0.681], ["Cl", "4i", 0.3283, 0, 0.334], ["Cl", "8j", 0.0364, 0.1076, 0.3346], ["Cl", "8j", 0.1846, 0.2915, 0.6713], ["Cl", "8j", 0.2071, 0.3927, 0.9984]], "relaxed_in": "r²SCAN+rVV10", "starting_structure": "a guess, made by putting other elements into another crystal's structure, and relaxing or resizing it with learned potentials"}, "ground_state": {"method": "r²SCAN+rVV10", "program": "dft", "energy_above_hull_meV_per_atom": 12, "magnetic_order": "ferromagnetic", "kind_of_order_is_decided_in_this_method": false}, "notes_on_the_results": {"notes": ["By Löwdin's projections, Cl2's p orbital along the axis of Vzz holds 1.79 electrons, and the two across it 1.92 each on average; Cl5's p orbital along the axis of Vzz holds 1.80 electrons, and the two across it 1.92 each on average; Cl6's p orbital along the axis of Vzz holds 1.87 electrons, and the two across it 1.78 each on average. These counts move charge from anions to cations, so they compare only between sites with like neighbours, and to about 0.03 electron. In our tests an imbalance of under 0.2 electron followed the gradient poorly.", "The remaining notes are on the crystal's structure and ground state.", "In r²SCAN+rVV10, a gap as narrow as this crystal's is often half the real one, or less."]}, "run_times": {"this_property": ["r²SCAN+rVV10 single point with electric field gradients (29 atoms, 60 k-points, spin-polarised): 36 s on 16 vCPUs (AMD EPYC).", "r²SCAN+rVV10 single point (29 atoms, 60 k-points, spin-polarised): 2.4 min on 16 vCPUs (Intel Xeon).", "Together these used 47 vCPU-minutes."]}}